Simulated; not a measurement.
{"formula": "K2Na4Ge2O7", "space_group": "P2_1", "property": "Bader charges", "method": {"name": "r²SCAN, with Bader's analysis of the density", "program": "our DFT code", "known_error": "In our tests on over 100 crystals, our DFT code's and VASP's mean charges of an element differed by 0.01 e in the median, and by about 0.3 e at most, in perchlorates, where our DFT code's match a calculation with all the electrons."}, "notes": ["Sites are numbered by element in the order of the structure's list, and are given only where an element's atoms differ by 0.05 e or more.", "A Bader charge is not an oxidation state: in a salt it's usually smaller, and in an alloy it also counts how the atoms share the space.", "Our own script averages the atoms' charges, and gives any maximum of the density on a bond between two like atoms of a non-metal or metalloid to those atoms.", "The remaining notes are on the crystal's structure and ground state.", "The gap in r²SCAN is typically 20 to 30% too narrow, by our tests."], "structure": {"cell": {"a": 5.981, "b": 29.154, "c": 5.982, "beta": 119.65}, "sites": [["K", "2a", 0.0188, 0, 0.2967], ["K", "2a", 0.1107, 0.3045, 0.3561], ["K", "2a", 0.1927, 0.6036, 0.5686], ["K", "2a", 0.4558, 0.3034, 0.0557], ["Na", "2a", 0.1661, 0.4219, 0.1281], ["Na", "2a", 0.1842, 0.1, 0.108], ["Na", "2a", 0.1998, 0.695, 0.9042], ["Na", "2a", 0.2219, 0.2014, 0.7086], ["Na", "2a", 0.2573, 0.9158, 0.7248], ["Na", "2a", 0.342, 0.5197, 0.3295], ["Na", "2a", 0.3617, 0.417, 0.7278], ["Na", "2a", 0.4052, 0.1949, 0.2995], ["Ge", "2a", 0.1864, 0.7546, 0.2968], ["Ge", "2a", 0.2365, 0.8661, 0.2995], ["Ge", "2a", 0.3219, 0.0091, 0.9367], ["Ge", "2a", 0.4513, 0.1104, 0.7669], ["O", "2a", 0.016, 0.9058, 0.2967], ["O", "2a", 0.0274, 0.9801, 0.7806], ["O", "2a", 0.0765, 0.2356, 0.9919], ["O", "2a", 0.1041, 0.8128, 0.3326], ["O", "2a", 0.1961, 0.7276, 0.5638], ["O", "2a", 0.2396, 0.5929, 0.1497], ["O", "2a", 0.2547, 0.8679, 0.0169], ["O", "2a", 0.2647, 0.0582, 0.7239], ["O", "2a", 0.2688, 0.139, 0.4732], ["O", "2a", 0.4177, 0.031, 0.2413], ["O", "2a", 0.446, 0.4733, 0.0712], ["O", "2a", 0.4503, 0.1445, 0.0087], ["O", "2a", 0.4592, 0.3748, 0.4302], ["O", "2a", 0.4749, 0.7495, 0.2927]], "relaxed_in": "r²SCAN", "starting_structure": "a calculated one from the Materials Project"}, "values": {"mean_charges_e": {"K": 0.84, "Na": 0.87, "Ge": 2.37, "O": -1.41}, "charges_of_unlike_sites_e": {"O1": -1.43, "O2": -1.42, "O3": -1.43, "O4": -1.36, "O5": -1.43, "O6": -1.41, "O7": -1.42, "O8": -1.38, "O9": -1.42, "O10": -1.4, "O11": -1.43, "O12": -1.43, "O13": -1.43, "O14": -1.41}, "mean_basin_volumes_Å3": {"K": 20.2, "Na": 8.9, "Ge": 8.4, "O": 19.1}}, "ground_state": {"method": "r²SCAN", "program": "our DFT code", "energy_above_hull_meV_per_atom": 2, "magnetic_order": "none"}, "run_times": {"this_property": ["Our DFT code, r²SCAN single point with Bader charges (60 atoms, 48 k-points): 80 s on 16 vCPUs (AMD EPYC)."]}}